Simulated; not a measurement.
{"formula": "CaRhGa2", "space_group": "Cmcm", "property": "Bader charges", "method": {"name": "r²SCAN, with Bader's analysis of the density", "program": "our DFT code", "known_error": "In our tests on over 100 crystals, our DFT code's and VASP's mean charges of an element differed by 0.01 e in the median, and by about 0.3 e at most, in perchlorates, where our DFT code's match a calculation with all the electrons."}, "notes": ["A Bader charge is not an oxidation state: in a salt it's usually smaller, and in an alloy it also counts how the atoms share the space.", "Our own script averages the atoms' charges, and gives any maximum of the density on a bond between two like atoms of a non-metal or metalloid to those atoms.", "Electrons between the atoms, as in an electride, count as an atom's unless the density has a maximum there."], "caution": "The crystal's structure or ground state is in some doubt; see the notes after the results.", "values": {"mean_charges_e": {"Ca": 1.38, "Rh": -1.25, "Ga": -0.07}, "mean_basin_volumes_Å3": {"Ca": 13.8, "Rh": 22.8, "Ga": 19.7}}, "structure": {"cell": {"a": 4.171, "b": 10.354, "c": 7.036}, "sites": [["Ca", "4c", 0, 0.0628, 0.25], ["Rh", "4c", 0, 0.7868, 0.25], ["Ga", "8f", 0, 0.3429, 0.0561]], "relaxed_in": "r²SCAN", "starting_structure": "a calculated one from the Alexandria database"}, "ground_state": {"method": "r²SCAN", "program": "our DFT code", "energy_above_hull_meV_per_atom": 27, "magnetic_order": "none"}, "notes_on_the_results": {"notes": ["The remaining notes are on the crystal's structure and ground state.", "The crystal lies 27 meV per atom above another structure of this formula, one from OQMD in space group Pnma."]}, "run_times": {"this_property": ["Our DFT code, r²SCAN single point with Bader charges (8 atoms, 576 k-points): 33 s on 4 vCPUs (Intel Xeon)."]}}